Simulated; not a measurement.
{"formula": "ZrO2", "space_group": "P4_2/nmc", "property": "a dopant's or impurity's charge states, levels and formation energy", "of": {"defect": "interstitial P"}, "series": ["Guests between the atoms in ZrO2 (P4_2/nmc)", "P between the atoms in different crystals"], "results": {"r²SCAN": {"method": {"name": "r²SCAN supercell at one k-point, searched from several starting structures in PBEsol, corrected for its size, and set against HSE06's band edges", "program": "VASP 6.6.1 for the supercells and the alignment of the band edges, and our DFT code for the host's permittivities, gap in HSE06 and competing phases, with our own scripts for the search, the relaxations and the size correction", "known_error": "As it's run here, against 10 measured levels of interstitials (all in Si or Ge), this method was 0.08 eV off on average, or 7% of the gap (18% at worst), where guessing mid-gap is 27% off. Any that it didn't find in the gap (2) count as at its edge. That passed our mark. The tests of the method as it's run here weren't blind: the calculation, and our rules for which values count, were refined after results on those cases had been seen, though nothing was fitted to them. Formation energies were checked only for 8 interstitial 3d metals in Si, and were 0.43 eV (16%) from measured ones on average, and mostly too low.", "formation_energies": "They are VASP's, and aren't shifted to our DFT code's, since no repeat in that code gave one. Only one of the host's elements is set by our DFT code's formation energy of the host. VASP's PAW files here are lighter, and on 247 binary compounds such files' formation energies differed from our DFT code's by 2% on average, but by up to 0.6 eV an ion in oxides."}, "values": {"stable_charges": null, "transition_levels": null, "formation_energy_with_fermi_level_at_valence_band_top_eV": null, "formation_energy_with_fermi_level_in_mid_gap_eV": null}}, "HSE06": {"method": {"name": "HSE06 supercell at one k-point, with the atoms relaxed from where r²SCAN left them after a search in PBEsol, and corrected for its size", "program": "Our DFT code, after the semilocal runs in VASP 6.6.1, with our own scripts for the search, the relaxations and the size correction", "known_error": "As it's run here, against 9 measured levels of interstitials (all in Si or Ge), this method was 0.13 eV off on average, or 12% of the gap (28% at worst), where guessing mid-gap is 26% off. Any that it didn't find in the gap (2) count as at its edge. That missed our pass mark, since it lacked over a fifth of the levels. It gave no value for 1 more. The tests of the method as it's run here weren't blind: the calculation, and our rules for which values count, were refined after results on those cases had been seen, though nothing was fitted to them."}, "values": {"stable_charges": null, "transition_levels": null}}, "DD-RSH-CAM": {"method": {"name": "DD-RSH-CAM supercell at one k-point, with the atoms relaxed from where r²SCAN left them after a search in PBEsol, and corrected for its size", "program": "Our DFT code, after the semilocal runs in VASP 6.6.1, with our own scripts for the search, the relaxations and the size correction", "known_error": "As it's run here, against 9 measured levels of interstitials (all in Si or Ge), this method was 0.23 eV off on average, or 20% of the gap (54% at worst), and mostly too high, where guessing mid-gap is 26% off. Any that it didn't find in the gap (2) count as at its edge. That missed our pass mark, since it lacked over a fifth of the levels. It gave no value for 1 more. The tests of the method as it's run here weren't blind: the calculation, and our rules for which values count, were refined after results on those cases had been seen, though nothing was fitted to them."}, "values": {"stable_charges": null, "transition_levels": null}}}, "explaining_quantities": {"about": "These are for the first supercell, and the charges that came out stable, except those whose energy is only an estimate. Each functional relaxes from the last one's structure, and stops once it's predicted to gain under 8 meV more (16 in r²SCAN, after its first step), so distances may be a few hundredths of an Å off its own minimum, or still the last one's. One k-point can split bonds that should be equal, by as much as 6% for a soft centre in a narrow gap, and so a splitting of that size doesn't show a real distortion. A guest's move off its site may be false too. Orbitals are Kohn–Sham ones at the supercell's one k-point, which misses the band edges, and count from that functional's own valence-band top with no correction for the cell's charge, so they aren't transition levels. The nearest atoms needn't all be bonded.", "host_band_edges_on_r²SCAN's_structure_with_the_mean_potentials_aligned": {"r²SCAN": {"valence_band_top_eV": 0.0, "conduction_band_bottom_eV": 4.59}, "HSE06": {"valence_band_top_eV": -0.72, "conduction_band_bottom_eV": 4.99}}, "r²SCAN": {"moments_and_shares": "within VASP's atomic spheres", "by_charge": {"+5": {"is_settled": false, "nearest_atoms_Å": {"O": [1.54, 1.54, 1.54, 1.54]}, "largest_move_of_a_host_atom_Å": 0.56, "the_cell's_moment_μB": 0, "highest_filled_orbital": {"eV": -0.04, "percent_on_the_guest": 0}, "lowest_empty_orbital": {"eV": 4.45, "percent_on_the_guest": 0}}, "+3": {"is_settled": false, "nearest_atoms_Å": {"O": [1.57, 1.58, 1.64], "Zr": [2.51]}, "largest_move_of_a_host_atom_Å": 1.68, "the_cell's_moment_μB": 0, "highest_filled_orbital": {"eV": 1.01, "percent_on_the_guest": 24}, "lowest_empty_orbital": {"eV": 4.36, "percent_on_the_guest": 0}}, "-1": {"is_settled": false, "nearest_atoms_Å": {"O": [1.75, 2.23], "Zr": [2.49, 2.5]}, "largest_move_of_a_host_atom_Å": 1.19, "the_cell's_moment_μB": 0, "highest_filled_orbital": {"eV": 1.77, "percent_on_the_guest": 29}, "lowest_empty_orbital": {"eV": 4.49, "percent_on_the_guest": 1}}, "-3": {"is_settled": false, "nearest_atoms_Å": {"Zr": [2.41, 2.47, 2.49, 2.73, 2.77], "O": [2.51, 2.57, 2.61, 2.66, 2.7, 2.83, 2.87]}, "largest_move_of_a_host_atom_Å": 1.26, "the_cell's_moment_μB": 0, "highest_filled_orbital": {"eV": 2.05, "percent_on_the_guest": 29}, "lowest_empty_orbital": {"eV": 4.63, "percent_on_the_guest": 0}}}}, "HSE06": {"moments_and_shares": "Hirshfeld's and Voronoi's, in our DFT code", "by_charge": {"+5": {"is_settled": false, "nearest_atoms_Å": {"O": [1.54, 1.54, 1.54, 1.54]}, "largest_move_of_a_host_atom_Å": 0.55, "the_cell's_moment_μB": 0, "highest_filled_orbital": {"eV": -0.07, "percent_on_the_guest": 0}, "lowest_empty_orbital": {"eV": 5.62, "percent_on_the_guest": 0}}, "+3": {"is_settled": false, "nearest_atoms_Å": {"O": [1.56, 1.57, 1.62], "Zr": [2.52]}, "largest_move_of_a_host_atom_Å": 1.67, "the_cell's_moment_μB": 0, "highest_filled_orbital": {"eV": 1.15}, "lowest_empty_orbital": {"eV": 5.47, "percent_on_the_guest": 0}}, "-1": {"is_settled": false, "nearest_atoms_Å": {"O": [1.73, 2.23], "Zr": [2.5, 2.51]}, "largest_move_of_a_host_atom_Å": 1.16, "the_cell's_moment_μB": 0, "highest_filled_orbital": {"eV": 2.15, "percent_on_the_guest": 37}, "lowest_empty_orbital": {"eV": 5.61, "percent_on_the_guest": 6}}, "-3": {"is_settled": false, "nearest_atoms_Å": {"Zr": [2.44, 2.48, 2.5, 2.72, 2.75], "O": [2.49, 2.57, 2.6, 2.65, 2.69, 2.82, 2.86]}, "largest_move_of_a_host_atom_Å": 1.24, "the_cell's_moment_μB": 0, "highest_filled_orbital": {"eV": 2.43, "percent_on_the_guest": 39}, "lowest_empty_orbital": {"eV": 5.76, "percent_on_the_guest": 2}}}}, "DD-RSH-CAM": {"moments_and_shares": "Hirshfeld's and Voronoi's, in our DFT code", "by_charge": {"+5": {"is_settled": false, "nearest_atoms_Å": {"O": [1.53, 1.53, 1.53, 1.53]}, "largest_move_of_a_host_atom_Å": 0.55, "the_cell's_moment_μB": 0, "highest_filled_orbital": {"eV": -0.12, "percent_on_the_guest": 0}, "lowest_empty_orbital": {"eV": 6.51, "percent_on_the_guest": 0}}, "+3": {"is_settled": false, "nearest_atoms_Å": {"O": [1.55, 1.56, 1.61], "Zr": [2.52]}, "largest_move_of_a_host_atom_Å": 1.65, "the_cell's_moment_μB": 0, "highest_filled_orbital": {"eV": 1.29, "percent_on_the_guest": 34}, "lowest_empty_orbital": {"eV": 6.4, "percent_on_the_guest": 0}}, "-1": {"is_settled": false, "nearest_atoms_Å": {"O": [1.71, 2.25], "Zr": [2.51, 2.51]}, "largest_move_of_a_host_atom_Å": 1.14, "the_cell's_moment_μB": 0, "highest_filled_orbital": {"eV": 2.47, "percent_on_the_guest": 39}, "lowest_empty_orbital": {"eV": 6.52, "percent_on_the_guest": 7}}, "-3": {"is_settled": false, "nearest_atoms_Å": {"Zr": [2.45, 2.49, 2.51, 2.72, 2.76], "O": [2.48, 2.57, 2.6, 2.67, 2.7, 2.81, 2.86]}, "largest_move_of_a_host_atom_Å": 1.22, "the_cell's_moment_μB": 0, "highest_filled_orbital": {"eV": 2.74, "percent_on_the_guest": 40}, "lowest_empty_orbital": {"eV": 6.65, "percent_on_the_guest": 2}}}}}, "structure": {"host": {"relaxed_in": "r²SCAN", "relaxed_by": "our DFT code", "origin_choice": 2, "cell": {"a": 3.601, "c": 5.227}, "sites": [["Zr", "2a", 0.75, 0.25, 0.75], ["O", "4d", 0.25, 0.25, 0.0532]], "starting_structure": "a calculated one from the Materials Project"}, "defect_in_r²SCAN": {"supercell_vectors_Å": [[3.601, 7.202, -5.227], [3.601, 7.202, 5.227], [7.202, -3.601, -5.227]], "the_16_nearest_atoms_from_the_guest_by_charge_Å": {"+5, not settled": [["O", -1.3, -0.1, -0.81], ["O", 1.3, 0.1, -0.81], ["O", -0.1, 1.3, 0.81], ["O", 0.1, -1.3, 0.81], ["O", -0.28, 1.84, -1.71], ["O", -1.84, -0.28, 1.71], ["O", 0.29, -1.84, -1.71], ["O", 1.84, 0.28, 1.71], ["Zr", 1.94, -2.04, -0.18], ["Zr", 2.03, 1.94, 0.18], ["Zr", -1.94, 2.04, -0.17], ["Zr", -2.04, -1.94, 0.18], ["Zr", 0.0, 0.0, -2.86], ["Zr", 0.0, 0.0, 2.86], ["O", 3.46, 1.61, -1.39], ["O", -3.46, -1.6, -1.39]], "+3, not settled": [["O", -1.43, 0.34, 0.55], ["O", -0.06, -1.07, -1.16], ["O", 0.4, -1.0, 1.23], ["Zr", 1.51, 1.96, -0.45], ["O", 0.38, 2.25, 1.38], ["O", 2.47, 0.68, 0.82], ["O", -1.74, 0.75, -2.07], ["O", -0.19, 2.61, -1.18], ["O", 1.93, 0.74, -2.09], ["Zr", -1.54, -1.17, 2.33], ["Zr", 0.47, -3.0, -0.38], ["O", -1.36, -2.88, 0.67], ["Zr", -3.25, 0.73, -0.48], ["Zr", 2.34, -1.08, 2.19], ["Zr", -1.45, -0.99, -2.96], ["O", -1.46, 0.75, 3.24]], "-1, not settled": [["O", 1.51, 0.13, -0.89], ["O", -1.94, 0.06, 1.1], ["Zr", 1.49, -1.96, -0.39], ["Zr", -0.17, 0.3, 2.47], ["O", 1.65, 1.05, 1.7], ["Zr", -1.86, 1.78, -0.49], ["Zr", -2.02, -1.67, -0.48], ["O", -0.24, 2.69, 0.43], ["Zr", 1.71, 2.13, -0.2], ["O", -0.38, -2.72, 0.19], ["O", -2.19, 0.06, -1.67], ["O", -0.16, -1.69, -2.19], ["O", -0.31, 1.87, -2.12], ["Zr", -0.39, 0.11, -3.23], ["O", -0.43, -1.65, 2.89], ["O", 3.07, -1.5, 0.87]], "-3, not settled": [["Zr", -0.09, 0.55, 2.35], ["Zr", 1.77, -1.56, -0.72], ["Zr", -1.85, -1.55, -0.62], ["O", -0.04, -2.51, -0.08], ["O", -1.92, 1.04, 1.36], ["O", 1.8, 1.18, 1.46], ["O", 2.08, 0.4, -1.6], ["O", -2.2, 0.37, -1.52], ["Zr", -1.71, 2.08, -0.48], ["Zr", 1.76, 2.08, -0.5], ["O", 0.1, -1.45, -2.43], ["O", 0.02, 2.85, 0.32], ["O", -0.08, 2.09, -2.13], ["O", -0.23, -1.43, 2.83], ["Zr", -0.05, 0.37, -3.29], ["O", 3.38, -1.16, 0.52]]}}}, "notes": {"on all the methods": ["Charges from +5 to −3 were calculated, in a supercell of 60 atoms whose images lie 9.6 Å apart. There, at one mean-value k-point, away from Γ, VASP relaxed 33 defect structures with PBEsol, and then, with r²SCAN, the best at each charge that the defect held. A relaxation stops, often at its first step in the second functional, once it is predicted to gain under 4 meV more in the first or 8 meV in the second (16 after its first step), and that gain is counted. One that runs out of steps may have up to 50 meV left. The size correction (after Kumagai and Oba) uses a static permittivity of 18 to 76 by axis.", "Only its likeliest places were calculated, so a lower one may have been missed.", "A guest that takes a host atom's site, and leaves that atom between the others, can count as this defect too, but the search often misses such forms. The values aren't compared with those of the two as separate defects, which may cost less.", "Only the nearest neighbours are listed, so longer bonds may be left out.", "Every value leaves out spin–orbit coupling, which in r²SCAN hardly changes the host's gap.", "The host was relaxed with its symmetry kept. On a coarser k-mesh that both codes took, VASP's gap with the supercell's PAW files differs from our DFT code's in HSE06 by +0.002 eV (+0.0%), and in DD-RSH-CAM by +0.007 eV (+0.1%).", "DD-RSH-CAM's share of exact exchange comes from the electronic permittivity in r²SCAN, and wasn't made self-consistent. Fitted to the screening in the random-phase approximation on r²SCAN's bands, its inverse range is 1.49 Å⁻¹.", "The search can miss a lower structure. In the quickest 59 settled defects of a random sample, twelve further random starting structures at each charge that they held lowered the least energy at some Fermi level by over 0.1 eV in 8, in r²SCAN's first supercell, and by up to 1.3 eV (26% of that gap). This record's search had no such random structures.", "To scale any error here, 0.1 eV is 1.8% of this crystal's gap in HSE06. The tests and other runs of ours that the methods' notes cite mostly used earlier builds of the programs."], "on r²SCAN": ["The band edges are HSE06's, by our DFT code, 5.7 eV apart, with the top placed by VASP. Aligned by the mean electrostatic potential, HSE06's valence-band top lies 0.72 eV below r²SCAN's, and its conduction-band bottom 0.40 eV above r²SCAN's, whose gap is 4.59 eV with the supercell's settings. Unless it is said below, a deep level stays put while those edges move, so its depth changes by that edge's shift.", "The defect's levels aren't settled, since at a charge of +2 a rearrangement reached the far half of the cell. Started from the same rearrangement, the perfect supercell gains nothing that matters in PBEsol, so the rearrangement is the defect's own, and reaches too far for this cell.", "The study goes on without counting those runs of the defect, so none of the numbers below is settled. As the Fermi level rises through the gap, the defect's charge goes from +5 to +3, then −1, then −3. (+5/+3) lies 3.48 eV above the valence-band top and 2.22 eV below the conduction-band bottom. It takes more than one electron at once (negative U), and there the charge +4 lies 1.46 eV higher. (+3/−1) lies 4.05 eV above the valence-band top and 1.65 eV below the conduction-band bottom. It takes more than one electron at once (negative U), and there the charge +2 lies 0.35 eV higher with its electron self-trapped (and its self-interaction taken out), +1 lies 0.41 eV higher and 0 lies 0.92 eV higher. (−1/−3) lies 4.22 eV above the valence-band top and 1.49 eV below the conduction-band bottom. It takes more than one electron at once (negative U), and there the charge −2 lies 0.37 eV higher.", "At a charge of −3, it has 5 Zr at 2.41 to 2.77 Å and 7 O at 2.51 to 2.87 Å, and one O atom has moved 1.3 Å away from it. At a charge of −1, it has 1 O at 1.75 Å, and 2 O atoms have moved 1.0 to 1.2 Å away from it. At a charge of +3, it has 3 O at 1.57 to 1.64 Å, and one Zr atom has moved 1.7 Å away from it. At a charge of +5, it has 4 O at 1.54 Å.", "Formation energy, not settled: 1.77 eV with the Fermi level in mid-gap (−12.50 eV at the valence-band top and 2.00 eV at the conduction-band bottom), under the conditions of growth that favour the defect most, with a chemical potential, counted from the element at 0 K, of 0.00 eV for P, in equilibrium with elemental P. Where the energy is below zero, the defect would form until it had moved the Fermi level.", "At a charge of −3 the defect can capture a hole from the valence-band top, which frees 3.85 eV. Its luminescence isn't settled, since its levels aren't, so these numbers are only for information. The atoms then move, by 3.3 amu^½ Å in mass-weighted distance, and give 1.35 eV to phonons, so the emission peaks at 2.51 eV. Of that relaxation, 0.42 eV is the correction for the cell's size, mostly for the ions' polarisation beyond it. The motion and its forces are only those within the cell. By the forces that set off that motion, the phonons' mean energy is 43 meV, and so the Huang–Rhys factor is 31. That makes the band 0.57 eV wide at half its height in the cold, and 0.69 eV at 300 K. The two states' parabolas cross 1.2 eV up, which is the classical barrier to capture without light. Any error in HSE06's gap passes into these energies. This capture is at the level (−2/−3), 3.85 eV above the valence-band top and 1.85 eV below the conduction-band bottom. That isn't among the levels above, since the state at a charge of −2 misses being stable by 0.37 eV where it comes nearest. In that state, with one unpaired electron and 46% of the atoms' spin on one O and one P, it has 1 O at 1.97 Å, and one O atom has moved 1.0 Å away from it.", "At a charge of +2 and −1 at least one starting structure didn't settle, or moved atoms too far out for this cell, and is left out. At a charge of +5 the correction for the cell's size is 2.4 eV. It takes the charge as a point, and hasn't been tested here at so high a charge, so what rests on that state is less sure than usual.", "These further numbers aren't settled. Another state at a charge of +2 isn't counted, since a rearrangement reached the far half of the cell. If it is counted, then by r²SCAN's own states, at +5, +4, +3, +2, +1, 0, −1, −2 and −3, without the trapped one, the uncounted state at a charge of +2 misses being stable by 0.54 eV.", "The chemical potentials rest on energies at 0 K in r²SCAN, by our DFT code, of the elements, the host and any competing phases, each relaxed within its symmetry and searched for lower magnetic states in small cells. Those phases were picked from lists of known and predicted crystals by earlier calculations and learned potentials' estimates, so one may have been missed. Unmeasured cells that seem to be only the host with a little of the guest weren't counted."], "on HSE06": ["The defect's levels aren't settled, since at a charge of +2 a rearrangement reached the far half of the cell. Started from the same rearrangement, the perfect supercell gains nothing that matters in PBEsol, so the rearrangement is the defect's own, and reaches too far for this cell. The study goes on without counting those runs of the defect, so none of the numbers below is settled.", "Our DFT code then relaxed the perfect cell and eleven of the defect's structures in HSE06, on the same lattice. The perfect cell's atoms moved by up to 0.02 Å, which gained 0.02 eV, and the defect's structures were given the same moves beforehand. The valence-band top and the gap of 5.71 eV are HSE06's by our DFT code for the crystal's own cell, whose atoms were relaxed likewise, but on a k-mesh and with its symmetry kept. That hardly changed the gap.", "At each structure's end our DFT code searched for a lower electronic state, with the net spin free. The atoms were held in that search, so it can miss a state that is lower only once they have moved. For the states that count it found none more than 0.03 eV lower.", "As the Fermi level rises through the gap, the defect's charge goes from +5 to +3, then −1, then −3. (+5/+3) lies 3.60 eV above the valence-band top and 2.11 eV below the conduction-band bottom. It takes more than one electron at once (negative U), and there the charge +4 lies 1.73 eV higher. (+3/−1) lies 4.10 eV above the valence-band top and 1.61 eV below the conduction-band bottom. It takes more than one electron at once (negative U), and there the charge +2 lies 0.52 eV higher, +1 lies 0.41 eV higher and 0 lies 1.00 eV higher. (−1/−3) lies 4.27 eV above the valence-band top and 1.43 eV below the conduction-band bottom. It takes more than one electron at once (negative U), and there the charge −2 lies 0.37 eV higher.", "Counting from the valence-band top, the study from r²SCAN's energies, in the same gap, has (+5/+3) at 3.48 eV; (+3/−1) at 4.05 eV; (−1/−3) at 4.22 eV.", "At a charge of −3, it has 5 Zr at 2.44 to 2.75 Å and 8 O at 2.49 to 2.97 Å, and one O atom has moved 1.2 Å away from it. At a charge of −1, it has 1 O at 1.73 Å, and 2 O atoms have moved 1.0 to 1.2 Å off their sites. At a charge of +3, it has 3 O at 1.56 to 1.62 Å, and one Zr atom has moved 1.7 Å away from it. At a charge of +5, it has 4 O at 1.54 Å.", "The defect's own relaxation in HSE06 gained 0.04 eV at +5, 0.04 eV at +4, 0.03 eV at +3, 0.05 eV at +2, 0.03 eV at +1, 0.03 eV at 0, 0.04 eV at −1, 0.04 eV at −2 and 0.05 eV at −3.", "At a charge of −3 the defect can capture a hole from the valence-band top, which frees 3.90 eV. Its luminescence isn't settled, since its levels aren't, so these numbers are only for information. The atoms then move, by 3.3 amu^½ Å in mass-weighted distance, and give 1.43 eV to phonons, so the emission peaks at 2.47 eV. Of that relaxation, 0.45 eV is the correction for the cell's size, mostly for the ions' polarisation beyond it. The motion and its forces are only those within the cell. By the forces that set off that motion, the phonons' mean energy is 44 meV, and so the Huang–Rhys factor is 33. That makes the band 0.59 eV wide at half its height in the cold, and 0.71 eV at 300 K. The two states' parabolas cross 1.1 eV up, which is the classical barrier to capture without light. Any error in HSE06's gap passes into these energies. This capture is at the level (−2/−3), 3.90 eV above the valence-band top and 1.80 eV below the conduction-band bottom. That isn't among the levels above, since the state at a charge of −2 misses being stable by 0.37 eV where it comes nearest. In that state, with one unpaired electron and 46% of the atoms' spin on one P and one O, it has 1 O at 1.97 Å, and one O atom has moved 1.0 Å away from it.", "At a charge of +2 and −1 at least one starting structure didn't settle, or moved atoms too far out for this cell, and is left out. At a charge of +5 the correction for the cell's size is 0.8 eV. It takes the charge as a point, and hasn't been tested here at so high a charge, so what rests on that state is less sure than usual.", "These further numbers aren't settled. Another state at a charge of +2 isn't counted, since a rearrangement reached the far half of the cell before the hybrid's own relaxation. If it is counted, then by HSE06's own states, at +5, +4, +3, +2, +1, 0, −1, −2 and −3, the uncounted state at a charge of +2 misses being stable by 0.60 eV."], "on DD-RSH-CAM": ["The defect's levels aren't settled, since at a charge of +2 a rearrangement reached the far half of the cell. Started from the same rearrangement, the perfect supercell gains nothing that matters in PBEsol, so the rearrangement is the defect's own, and reaches too far for this cell. The study goes on without counting those runs of the defect, so none of the numbers below is settled.", "Our DFT code then relaxed the perfect cell and eleven of the defect's structures in DD-RSH-CAM, on the same lattice. The perfect cell's atoms moved by up to 0.03 Å, which gained 0.08 eV, and the defect's structures were given the same moves beforehand. The valence-band top and the gap of 6.64 eV are DD-RSH-CAM's by our DFT code for the crystal's own cell, whose atoms were relaxed likewise, but on a k-mesh and with its symmetry kept. That widened the gap by 0.03 eV. DD-RSH-CAM's share of exact exchange falls from 100% at short range to 20% at long range, which is the inverse of the crystal's electronic permittivity, and is half way between at 0.3 Å. Where a band edge is made of d levels whose shell isn't full, DD-RSH-CAM's gap can be far too wide: by 1 to 3 eV in the monoxides from MnO to NiO (Liu et al., 2020, J. Phys.: Condens. Matter 32, 015502). In our tests it is 0.7 eV too wide in TiO₂, whose shell is empty, and in LiCoO₂, whose cobalt has no moment, it is 6.5 eV where HSE06 gives 4.2.", "At each structure's end our DFT code searched for a lower electronic state, with the net spin free. The atoms were held in that search, so it can miss a state that is lower only once they have moved. For the states that count it found none more than 0.03 eV lower.", "As the Fermi level rises through the gap, the defect's charge goes from +5 to +3, then −1, then −3. (+5/+3) lies 4.22 eV above the valence-band top and 2.41 eV below the conduction-band bottom. It takes more than one electron at once (negative U), and there the charge +4 lies 1.93 eV higher. (+3/−1) lies 4.76 eV above the valence-band top and 1.87 eV below the conduction-band bottom. It takes more than one electron at once (negative U), and there the charge +2 lies 0.50 eV higher, +1 lies 0.46 eV higher and 0 lies 1.08 eV higher. (−1/−3) lies 4.84 eV above the valence-band top and 1.80 eV below the conduction-band bottom. It takes more than one electron at once (negative U), and there the charge −2 lies 0.32 eV higher.", "Counting from the valence-band top, the study from r²SCAN's energies, in HSE06's gap of 5.7 eV, has (+5/+3) at 3.48 eV; (+3/−1) at 4.05 eV; (−1/−3) at 4.22 eV. That puts (+5/+3) 2.22 eV, (+3/−1) 1.65 eV and (−1/−3) 1.49 eV below HSE06's conduction-band bottom.", "At a charge of −3, it has 5 Zr at 2.45 to 2.76 Å and 8 O at 2.48 to 2.97 Å, and one O atom has moved 1.2 Å away from it. At a charge of −1, it has 1 O at 1.71 Å, and 2 O atoms have moved 0.9 to 1.1 Å away from it. At a charge of +3, it has 3 O at 1.55 to 1.61 Å, and one Zr atom has moved 1.6 Å away from it. At a charge of +5, it has 4 O at 1.53 Å.", "The defect's own relaxation in DD-RSH-CAM gained 0.07 eV at +5, 0.11 eV at +4, 0.11 eV at +3, 0.14 eV at +2, 0.08 eV at +1, 0.09 eV at 0, 0.13 eV at −1, 0.11 eV at −2 and 0.15 eV at −3.", "At a charge of −3 the defect can capture a hole from the valence-band top, which frees 4.52 eV. Its luminescence isn't settled, since its levels aren't, so these numbers are only for information. The atoms then move, by 3.2 amu^½ Å in mass-weighted distance, and give 1.44 eV to phonons, so the emission peaks at 3.07 eV. Of that relaxation, 0.45 eV is the correction for the cell's size, mostly for the ions' polarisation beyond it. The motion and its forces are only those within the cell. By the forces that set off that motion, the phonons' mean energy is 47 meV, and so the Huang–Rhys factor is 31. That makes the band 0.61 eV wide at half its height in the cold, and 0.72 eV at 300 K. The two states' parabolas cross 1.6 eV up, which is the classical barrier to capture without light. Any error in DD-RSH-CAM's gap passes into these energies. This capture is at the level (−2/−3), 4.52 eV above the valence-band top and 2.12 eV below the conduction-band bottom. That isn't among the levels above, since the state at a charge of −2 misses being stable by 0.32 eV where it comes nearest. In that state, with one unpaired electron and 47% of the atoms' spin on one P and one O, it has 1 O at 1.95 Å, and one O atom has moved 1.0 Å away from it.", "At a charge of +2 and −1 at least one starting structure didn't settle, or moved atoms too far out for this cell, and is left out. At a charge of +5 the correction for the cell's size is 0.9 eV. It takes the charge as a point, and hasn't been tested here at so high a charge, so what rests on that state is less sure than usual.", "These further numbers aren't settled. Another state at a charge of +2 isn't counted, since a rearrangement reached the far half of the cell before the hybrid's own relaxation. If it is counted, then by DD-RSH-CAM's own states, at +5, +4, +3, +2, +1, 0, −1, −2 and −3, the uncounted state at a charge of +2 misses being stable by 0.51 eV."]}, "run_times": ["HSE06 single point, with a search for lower states, in our DFT code, 2 runs (60 to 61 atoms): 186 to 546 s each on 8 vCPUs (AMD EPYC).", "HSE06 relaxation, with a search for lower states, in our DFT code, 12 runs (60 to 61 atoms): 112 to 1,689 s each on 8 vCPUs (AMD EPYC, Intel Xeon).", "HSE06 band edges of the host in our DFT code (6 atoms): 7 s on 16 vCPUs (AMD EPYC).", "HSE06 relaxation of the host's own cell in our DFT code (6 atoms): 18 s on 8 vCPUs (AMD EPYC).", "HSE06 band edges of the host in our DFT code (6 atoms): 16 s on 8 vCPUs (AMD EPYC).", "DD-RSH-CAM single point, with a search for lower states, in our DFT code, 2 runs (60 to 61 atoms): 276 to 560 s each on 8 vCPUs (AMD EPYC).", "DD-RSH-CAM relaxation, with a search for lower states, in our DFT code, 13 runs (60 to 61 atoms): 160 to 3,430 s each on 8 vCPUs (AMD EPYC, Intel Xeon).", "DD-RSH-CAM band edges of the host in our DFT code (6 atoms): 8 s on 16 vCPUs (AMD EPYC).", "DD-RSH-CAM relaxation of the host's own cell in our DFT code (6 atoms): 31 s on 8 vCPUs (Intel Xeon).", "DD-RSH-CAM band edges of the host in our DFT code (6 atoms): 13 s on 8 vCPUs (AMD EPYC)."]}